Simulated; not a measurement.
{"formula": "Ag3PS4", "space_group": "Pmn2_1", "property": "point defect", "of": {"defect": "Ag vacancy", "site": ["Ag", "4b", 0.2245, 0.3006, 0.4476]}, "method": {"name": "HSE06 supercell at one k-point, with the atoms held where r²SCAN left them after a search in PBEsol, and corrected for its size", "program": "VASP 6.6.1, with our DFT code for the band gap and the permittivities, and pydefect 0.10.1 for the correction", "known_error": "This sort of defect wasn't checked systematically, but donors' levels deeper than 0.1 eV were 0.3 eV from measured ones on average, and anion vacancies' 0.5 eV."}, "notes": ["A shallow level's depth isn't the hybrid's own, since the model takes its mass and permittivity from the study in r²SCAN.", "The remaining notes are on the crystal's structure and ground state.", "r²SCAN puts Cu's and Ag's filled d levels too high, so such a compound's gap is typically 0.6 to 1.1 eV too narrow, and can close."], "structure": {"cell": {"a": 7.64, "b": 6.902, "c": 6.518}, "sites": [["Ag", "2a", 0, 0.1469, 0], ["Ag", "4b", 0.2245, 0.3006, 0.4476], ["P", "2a", 0, 0.806, 0.4711], ["S", "2a", 0, 0.0776, 0.6022], ["S", "2a", 0, 0.8084, 0.157], ["S", "4b", 0.2202, 0.6577, 0.5694]], "relaxed_in": "r²SCAN", "starting_structure": "a measured one from the Crystallography Open Database"}, "values": {"host_band_gap_eV": 2.24, "stable_charges": [0, -1], "transition_levels": [{"charges": "0/-1", "above_valence_band_eV": 0.14, "below_conduction_band_eV": 2.1, "kind": "shallow acceptor"}]}, "ground_state": {"method": "r²SCAN", "program": "our DFT code", "energy_above_hull_meV_per_atom": 0, "magnetic_order": "none"}, "notes_on_the_results": {"notes": ["Charges from +1 to −1 were calculated, in a supercell of 48 atoms whose images lie 9.5 Å apart. There, at one mean-value k-point, away from Γ, VASP relaxed seven defect structures with PBEsol, and then, with r²SCAN, the best at each charge that the defect held. A relaxation stops, often at its first step in the second functional, once it is predicted to gain under 4 meV more in the first or 8 meV in the second, and that gain is counted. One that runs out of steps may have up to 50 meV left. The size correction (after Kumagai and Oba) uses a static permittivity of 8.8 to 9.7 by axis. Of two sites it is on the one that is lowest at a charge of −1, by 0.02 eV in PBEsol. Its other charges were started only there, and on another site its levels may differ.", "VASP then ran HSE06 on two of the defect's structures and on the perfect cell, with the atoms held. Those are the states that were stable in r²SCAN or might become so, and the hybrid hasn't tested any other charge. The valence-band top is the perfect cell's highest level, moved by r²SCAN's step from its k-point to the true top, and the gap of 2.2 eV is HSE06's by our DFT code.", "As the Fermi level rises through the gap, the defect's charge goes from 0 to −1. (0/−1) is shallow: no deeper state of its hole was found, and a hydrogen-like model with a calculated band mass of 0.91 free-electron masses binds it by roughly 0.14 eV. No positive state was found to be stable in the gap.", "Counting from the valence-band top, the study from r²SCAN's energies, in the same gap, has (0/−1) shallow, about 0.14 eV from the valence-band top by a hydrogen-like model.", "At a charge of −1, its 4 nearest S (at first 2.52 to 2.62 Å away) move by up to 0.2 Å inwards."]}, "run_times": {"this_property": ["Our DFT code, r²SCAN single point (16 atoms, 36 k-points): 15 s on 4 vCPUs (AMD EPYC).", "Our DFT code, HSE06 single point (16 atoms, 36 k-points): 75 s on 16 vCPUs (AMD EPYC).", "Our DFT code, r²SCAN single point with band energies (16 atoms, 54 k-points, bands at 4 k-points): 18 s on 4 vCPUs (AMD EPYC).", "Our DFT code, r²SCAN DFPT Γ-point phonons, permittivity and Born charges with their ground state (16 atoms, 48 k-points, further k-points of its own for the field's response): 1.9 min on 16 vCPUs (AMD EPYC).", "pydefect, finite-size charge corrections, 7 runs: 2 to 3 s each on 4 vCPUs (Intel Xeon), summing to 15 s.", "Its runs, timed or not, include those on the perfect crystal, and the semilocal search for the defect's structures."]}}